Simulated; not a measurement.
{"formula": "HgP2", "space_group": "P6_3/mmc", "property": "large polarons", "method": {"name": "r²SCAN+rVV10, by Fröhlich's model and Feynman's solution of it, from the band masses, the Born charges and the vibrations at Γ, with the response to a field in r²SCAN", "program": "dft", "known_error": "In our tests on six simple semiconductors and halides, the electrons' coupling lay within 20% of the value that follows from measurements in five (listed by Devreese, arXiv:cond-mat/0004497) and was half of it in CuCl (whose measured phonon we took from memory), and holes, edges of d or f bands and compounds of Pb, Bi or Po weren't tested."}, "notes": ["Spin–orbit coupling is left out. Where an edge is made of the levels of Hg, other than s levels, it can change that carrier's mass severalfold, and the other values change with the mass.", "Masses are in electron masses, at the polar phonons' energy from each band edge, and α is the Fröhlich coupling. The model leaves out short-range forces, which can trap a carrier whatever its α.", "Here k is in the reciprocal vectors of the cell that is given."], "caution": "Some of these results are doubtful; see the notes after them.", "values": {"electron_frohlich_coupling": null, "electron_polaron_binding_meV": null, "electron_polaron_mass_m_e": null, "hole_frohlich_coupling": null, "hole_polaron_binding_meV": null, "hole_polaron_mass_m_e": null, "mean_longitudinal_polar_phonon_meV": null}, "structure": {"cell": {"a": 3.264, "c": 14.633}, "sites": [["Hg", "2b", 0, 0, 0.25], ["P", "4f", "1/3", "2/3", 0.042]], "relaxed_in": "r²SCAN+rVV10", "starting_structure": "a calculated one from the Alexandria database"}, "ground_state": {"method": "r²SCAN+rVV10", "program": "dft", "energy_above_hull_meV_per_atom": 38, "magnetic_order": "none"}, "notes_on_the_results": {"notes": ["A polar vibration is so soft that the coupling depends on small errors in the forces. The lowest polar one lies at 29 cm⁻¹, and its kinetic energy is 76% P and 24% Hg. Adding (2.5 meV)² to the square of each vibration's energy changes the coupling by more than our limit of 8%.", "ε∞ is 18.79 and ε₀ is 19.7, and 1/ε∞ − 1/ε₀, as a mean over directions, is 0.00256. The longitudinal polar modes that screen most lie between 4 and 7 meV. Of all this, only ε∞ counts as a value.", "Electrons, at a point near k = (0.35, 0, 0): the conductivity mass is 0.23, and α uses ⟨√m⟩² = 0.24. Summed over the polar modes, α is 0.07, and with a mean phonon of 5 meV the length √(ħ/2mω) is 57.2 Å. The polaron is bound by 0.33 meV, and its mass is 0.23. None of these numbers for the electrons counts as a value, since they rest on that soft vibration, and since in r²SCAN+rVV10 another valley at a point near k = (0.5, 0, 0.33), or a flat stretch of the band, lies within 0.05 eV of their edge, and the model leaves that out.", "Holes, at K: the conductivity mass is 0.18, and α uses ⟨√m⟩² = 0.19. Summed over the polar modes, α is 0.06, and with a mean phonon of 5 meV the length √(ħ/2mω) is 65.5 Å. The polaron is bound by 0.28 meV, and its mass is 0.18. With the band's anisotropy, the coupling is taken to add to the polaron's mass as α = 0.07 would in a round band. None of these numbers for the holes counts as a value, since they rest on that soft vibration.", "The lowest vibration at Γ, at 15 cm⁻¹, is too near zero to tell whether the crystal would distort.", "With so narrow a calculated gap, ε∞ and a light band's mass can be far off, and the polarons' values with them.", "The remaining notes are on the crystal's structure and ground state.", "Another structure of this formula, one built by analogy with a form of CdP₂, in space group Pna2_1, lies 34 meV per atom below the crystal.", "In r²SCAN+rVV10, a gap as narrow as this crystal's is often half the real one, or less."]}, "run_times": {"this_property": ["r²SCAN+rVV10 finite-difference Γ-point phonons with their ground state (6 atoms, 432 k-points): 30 s on 16 vCPUs (AMD EPYC).", "r²SCAN DFPT permittivity and Born charges with their ground state (6 atoms, 432 k-points, further k-points of its own for the field's response): 67 s on 16 vCPUs (AMD EPYC).", "r²SCAN+rVV10 single point with band energies, 6 runs (6 atoms, 300 k-points): from 5 s (bands at 1 k-point) to 10 s (bands at 91 k-points) on 4 vCPUs (AMD EPYC), summing to 42 s.", "Together these used 29 vCPU-minutes."]}}